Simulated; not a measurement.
{"formula": "SrIrZnSn2", "space_group": "P4/nmm", "property": "plasma frequency and Fermi velocity", "method": {"name": "r²SCAN", "program": "The DFT code and BoltzTraP2 26.3.1", "known_error": "In our tests on 28 metals, its plasma frequencies missed the measured ones by 13% in the median and were mostly too high, most of all in the magnets Fe and FeSn, at 1.7 and 2.6 times the measured."}, "notes": ["BoltzTraP2 interpolated the bands from 594 irreducible k-points. The sums over the Fermi surface are at 300 K, without spin–orbit coupling. The plasma frequency is Drude's, unscreened. All electrons are taken to have one mean free path λ, which isn't calculated. Correlations that make electrons heavier are left out."], "structure": {"origin_choice": 2, "cell": {"a": 4.596, "c": 11.061}, "sites": [["Sr", "2c", 0.25, 0.25, 0.2524], ["Ir", "2c", 0.25, 0.25, 0.6219], ["Zn", "2a", 0.75, 0.25, 0], ["Sn", "2b", 0.75, 0.25, 0.5], ["Sn", "2c", 0.25, 0.25, 0.8579]], "relaxed_in": "r²SCAN", "starting_structure": "a calculated one from the Open Quantum Materials Database"}, "values": {"plasma_frequency_eV": 4.69, "rms_fermi_velocity_1e5_m_per_s": 6.86, "resistivity_times_mean_free_path_1e-16_ohm_m2": 15.8, "lowest_plasma_frequency_eV": 3.94, "highest_plasma_frequency_eV": 5.02, "resistivity_times_mean_free_path_along_best_axis_1e-16_ohm_m2": 13.9, "resistivity_times_mean_free_path_along_worst_axis_1e-16_ohm_m2": 21.9}, "ground_state": {"method": "r²SCAN", "program": "dft", "energy_above_hull_meV_per_atom": 33, "magnetic_order": "none"}, "notes_on_the_results": {"notes": ["The plasma frequency is 5.02 eV in the ab plane and 3.94 along c, with a root mean square of 4.69. On their own k-mesh, these sums have 0.42 states per eV and atom at the Fermi level.", "The resistivity times λ is 13.9 × 10⁻¹⁶ Ω m² in the ab plane and 21.9 along c, with a harmonic mean of 15.8."]}, "run_times": {"this_property": ["r²SCAN single point with band energies (10 atoms, 196 k-points, bands at 40 k-points): 18 s on 4 vCPUs (AMD EPYC).", "r²SCAN single point with band energies, 6 runs (10 atoms, 196 k-points): from 11 s (bands at 98 k-points) to 20 s (bands at 594 k-points) on 16 vCPUs (AMD EPYC), summing to 97 s.", "BoltzTraP2, band interpolation and Boltzmann transport, 4 runs (10 atoms, 7 bands): from 7 s (40 irreducible k-points) to 9 s (228 irreducible k-points) on 4 vCPUs (AMD EPYC), summing to 33 s.", "Together these used 29 vCPU-minutes."]}}